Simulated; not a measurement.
{"formula": "SnTa2O6", "space_group": "C2/c", "property": "point defect", "of": {"defect": "Sb on Sn's site"}, "method": {"name": "r²SCAN supercell at one k-point, searched from several starting structures in PBEsol, relaxed in VASP, given its energies by single points in our DFT code, corrected for its size, and set against HSE06's band edges", "program": "VASP 6.6.1 for the supercells' structures, with our DFT code for their energies, our DFT code for the band edges and the permittivity, and pydefect 0.10.1 for the correction", "known_error": "Twenty donors' levels were 0.15 eV from measured ones on average, but the seven deeper than 0.1 eV were 0.4 off and the worst 1.4; formation energies were 0.5 eV off for Schottky and Frenkel pairs, nearly all in halides, and a like calculation of neutral oxygen vacancies was 0.8 eV off. All those tests but the oxygen vacancies' had VASP's energies for the supercells, and not our DFT code's. The cells weren't relaxed again in our DFT code, which would usually change the energies only slightly."}, "notes": ["Charges from +1 to −1 were calculated, in a supercell of 72 atoms whose images lie 10.4 Å apart. There, at one mean-value k-point, away from Γ, VASP relaxed seven defect structures with PBEsol, and then, with r²SCAN, the best at each charge that the defect held. A relaxation stops, often at its first step in the second functional, once it is predicted to gain under 4 meV more in the first or 8 meV in the second, and that gain is counted. One that runs out of steps may have up to 50 meV left. The size correction (after Kumagai and Oba) uses a static permittivity of 21 to 123 by axis.", "Only the nearest neighbours are listed, so longer bonds may be left out. In such a compound of Ta, HSE06's gap may be too wide as well as too narrow, and the levels' depths err with it. The edges' error also passes into the formation energies of charged states, and of those with a shallow or localised carrier.", "The remaining notes are on the crystal's structure and ground state.", "The gap in r²SCAN is typically 20 to 30% too narrow, by our tests."], "caution": "Some of these results are doubtful; see the notes after them.", "structure": {"cell": {"a": 17.264, "b": 4.87, "c": 5.556, "beta": 91.38}, "sites": [["Sn", "4e", 0, 0.2289, 0.25], ["Ta", "8f", 0.1699, 0.2434, 0.6635], ["O", "8f", 0.073, 0.08, 0.5945], ["O", "8f", 0.1442, 0.4594, 0.928], ["O", "8f", 0.2188, 0.062, 0.3515]], "relaxed_in": "r²SCAN", "starting_structure": "a calculated one from the Materials Project"}, "values": {"host_band_gap_eV": 3.03, "stable_charges": [1], "further_charges_may_be_stable": true, "transition_levels": [], "formation_energy_with_fermi_level_at_valence_band_top_eV": {"+1": -1.39}, "formation_energy_with_fermi_level_in_mid_gap_eV": 0.12, "growth_for_these_energies": {"favours_the_defect": "most", "chemical_potentials_from_elements_at_0_K_eV": {"Sb": 0.0, "Sn": -0.51}, "in_equilibrium_with": ["elemental Sb", "solid SnO₂ from the Materials Project", "solid Ta₂O₅ (structure by analogy)"]}}, "ground_state": {"method": "r²SCAN", "program": "our DFT code", "energy_above_hull_meV_per_atom": 0, "magnetic_order": "none"}, "notes_on_the_results": {"notes": ["Aligned by the mean electrostatic potential, HSE06's valence-band top lies 0.29 eV below r²SCAN's, and its conduction-band bottom 0.33 eV above r²SCAN's, whose gap is 2.42 eV with the supercell's settings. These values leave out spin–orbit coupling, which narrows the ground state's gap by 0.05 eV. Unless it is said below, a deep level stays put while those edges move, so its depth changes by that edge's shift.", "The formation energies and levels are from single points in our DFT code with r²SCAN, at the same k-point, on the structures that VASP relaxed: the perfect cell's and the defect's at a charge of +1, and also as the trapped electron distorts it. The elements' energies are our DFT code's too, as the chemical potentials are. The structures, the spins, the orbitals that decide which states count and the relaxation that follows a capture are VASP's. So are r²SCAN's own gap and band edges above, and the energy by which the perfect crystal traps a carrier, which therefore compares only roughly with the energies here.", "It isn't known whether the defect can turn negative.", "At a charge of +1, it has 4 O at 2.00 to 2.25 Å, where Sn had 4 O at 2.16 to 2.38 Å. At a charge of 0 the defect has the localised electron. 57% of its orbital is on one Ta, with 9% on another Ta nearby. The first Ta's 6 bonds to O, of 1.86 to 2.14 Å, lengthen by between 0.01 and 0.08 Å.", "The following capture's numbers are only for information, and aren't settled, since the energy of one of its two charges isn't. At a charge of 0 the defect can capture a hole from the valence-band top, which frees 2.76 eV. The atoms then move, by 1.8 amu^½ Å in mass-weighted distance, and give 0.71 eV to phonons, so the emission peaks at 2.06 eV. Of that relaxation, 0.29 eV is the correction for the cell's size, mostly for the ions' polarisation beyond it. The motion and its forces are only those within the cell. By the forces that set off that motion, the phonons' mean energy is 84 meV, and so the Huang–Rhys factor is 8.4. That makes the band 0.57 eV wide at half its height in the cold, and 0.60 eV at 300 K. The two states' parabolas cross 1.5 eV up, which is the classical barrier to capture without light. Any error in HSE06's gap passes into these energies.", "At a charge of −1 the extra electrons spread widely from each of the search's usual starting structures that settled in PBEsol, whose conduction band lies too low. So three distorted starting structures were relaxed again at a k-point where that band lies 0.16 eV higher. None gave a settled structure with those electrons localised in the gap. A DX centre isn't ruled out.", "An electron traps itself beside it by 0.28 eV, and in the perfect crystal by perhaps 0.19 eV, both by VASP, so the defect hardly binds it, and the energy and levels at a charge of 0 aren't counted.", "These numbers aren't settled, and are only for information. With the Fermi level at the valence-band top, the formation energy came out at 1.37 eV at a charge of 0. A localised carrier's energy is from an orbital of the distorted cell without it, and moves with its band edge from r²SCAN to HSE06. Counted from the valence-band top, the runs put the level (+1/0) at 2.76 eV.", "O₂ is taken as no richer than at 1000 K and 1 bar, and all else is at 0 K. With the Fermi level less than 1.39 eV above the valence-band top its energy is below zero, so it would form until it had pushed the Fermi level back.", "The remaining notes are on the crystal's structure and ground state.", "The crystal's relaxation began in space group Cc with 18 atoms in the primitive cell, and ended within 0.03 Å of the higher symmetry of space group C2/c."]}, "run_times": {"this_property": ["Our DFT code, r²SCAN single point, 4 runs: from 8 s (18 atoms, 36 k-points) to 48 s (72 atoms, 1 k-point) on 4 vCPUs, summing to 2.4 min.", "Our DFT code, HSE06 single point with band energies (18 atoms, 36 k-points, bands at 3 k-points): 67 s on 16 vCPUs (AMD EPYC).", "Our DFT code, r²SCAN single point with band energies, 2 runs (18 atoms, 100 k-points): 13 s (bands at 4 k-points) and 31 s (bands at 14 k-points) on 4 vCPUs.", "Our DFT code, r²SCAN DFPT Γ-point phonons, permittivity and Born charges with their ground state (18 atoms, 72 k-points, further k-points of its own for the field's response): 49 s on 16 vCPUs (AMD EPYC).", "pydefect, finite-size charge corrections, 15 runs: 2 to 3 s each on 4 vCPUs (AMD EPYC), summing to 38 s.", "Its runs, timed or not, include those on the perfect crystal, and any on an element, but not those behind its hull of competing phases."]}}